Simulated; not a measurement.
{"formula": "CuCdAlTe3", "space_group": "Cm", "property": "self-trapping of a carrier as a small polaron", "of": {"carrier": "electron"}, "method": {"name": "r²SCAN+rVV10 supercell at one k-point, searched from several distortions in PBEsol, with the carrier's self-interaction avoided by taking its energy from an orbital of the distorted, neutral cell and its forces from a run with a twentieth of it, and corrected for the cell's size", "program": "VASP 6.6.1, with our DFT code for the permittivities, and pydefect 0.10.1 for the correction", "known_error": "In 34 cases in oxides and halides, of which only three were free holes, it agreed with measurement on whether a carrier traps itself."}, "notes": ["A starting distortion around a single atom was calculated for Al and Cd, and for no other element.", "Only a few of the crystal's bonds and sites were distorted, so a trap elsewhere isn't ruled out.", "The values leave out spin–orbit coupling.", "The remaining notes are on the crystal's structure and ground state.", "r²SCAN+rVV10 puts Cu's and Ag's filled d levels too high, so such a compound's gap is typically 0.6 to 1.1 eV too narrow, and can close."], "values": {"trapping_energy_eV": 0.0}, "structure": {"cell": {"a": 14.451, "b": 4.342, "c": 6.21, "beta": 115.33}, "sites": [["Cu", "2a", 0, 0, 0], ["Cd", "2a", 0.3326, 0, 0.3168], ["Al", "2a", 0.6598, 0, 0.6341], ["Te", "2a", 0.1513, 0, 0.8802], ["Te", "2a", 0.5046, 0, 0.2199], ["Te", "2a", 0.8347, 0, 0.606]], "relaxed_in": "r²SCAN+rVV10", "starting_structure": "a calculated one, made by putting other elements into a structure from the Materials Project or the Crystallography Open Database and relaxing it with the learned potential PET-OMat"}, "ground_state": {"method": "r²SCAN+rVV10", "program": "our DFT code", "energy_above_hull_meV_per_atom": 16, "magnetic_order": "none"}, "repeats": [{"of": "the study of self-trapping", "report": ["Self-trapping wasn't repeated, since no localised state was found."]}], "notes_on_the_results": {"notes": ["The supercell has 48 atoms, and its images lie 10.7 Å apart. In that cell, at one mean-value k-point, away from Γ, VASP relaxed two starting distortions with PBEsol, in which none bound the electron, and then the likeliest that hadn't stayed localised with r²SCAN+rVV10. In r²SCAN+rVV10, at that k-point, the undistorted cell's lowest empty orbital is 42% on Te, 25% on Cd, 18% on Cu and 15% on Al, counting only what lies within spheres about the atoms, which would miss much of it if it is s-like.", "No self-trapped electron was found. Held on and around one Al (one with 4 Te neighbours), it costs 0.8 eV more than a free one in PBEsol. From the likeliest other starting structure it spread too far to count as localised in both functionals, even when the forces that it exerts on the atoms were artificially increased. So the trapping energy is given as 0. A large polaron, wider than the cell, isn't ruled out."]}, "run_times": {"this_property": ["Our DFT code, r²SCAN single point, 2 runs (6 atoms): 11 s (48 k-points) and 22 s (243 k-points) on 4 vCPUs (AMD EPYC).", "Our DFT code, r²SCAN single point with band energies, 2 runs (6 atoms, 48 k-points): 10 s (bands at 5 k-points) and 23 s (bands at 110 k-points) on 4 vCPUs (AMD EPYC).", "Our DFT code, r²SCAN DFPT Γ-point phonons, permittivity and Born charges with their ground state (6 atoms, 135 k-points, further k-points of its own for the field's response): 52 s on 16 vCPUs (AMD EPYC).", "pydefect, finite-size charge corrections, 2 runs: 2 to 3 s each on 4 vCPUs."]}}